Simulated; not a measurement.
{"formula": "CaMn6Ge6", "space_group": "P6/mmm", "property": "magnetic moments under pressure", "method": {"name": "r²SCAN, from cells of slightly less and more volume with the shape and atoms relaxed, at 0 K", "program": "dft", "known_error": "In our tests of r²SCAN on three strongly magnetic metals, the net moment's fall with pressure was within 12% of the measured one in two of them, but three times too small in YFe₂, and in 29 crystals whose d ln m/d ln V was 1 or more, another meta-GGA found no magnetic order in half, and typically differed by a factor of two in the rest."}, "notes": ["r²SCAN can give V, Cr or Mn moments that are too large, or that the real metal lacks, and may then make it far too soft. In one test, on ten metals in which a third or more of the atoms were of those elements and had at least 1 μB, three bulk moduli were 24 to 43% below the measured ones, and the rest within 18%.", "The remaining notes are on the crystal's structure and ground state.", "r²SCAN can give a metal moments that are too large, or that the real one lacks, and can choose the wrong order."], "caution": "Some of these results are doubtful; see the notes after them.", "structure": {"cell": {"a": 5.194, "c": 8.162}, "sites": [["Ca", "1a", 0, 0, 0], ["Mn", "6i", 0.5, 0, 0.2525], ["Ge", "2c", "1/3", "2/3", 0], ["Ge", "2d", "1/3", "2/3", 0.5], ["Ge", "2e", 0, 0, 0.3431]], "relaxed_in": "r²SCAN", "starting_structure": "a calculated one, made by putting other elements into a structure from the Materials Project or the Crystallography Open Database and relaxing it with the learned potential PET-OMat"}, "values": {"log_moment_slope_with_log_volume": 1.15, "hydrostatic_bulk_modulus_GPa": 114}, "ground_state": {"method": "r²SCAN", "program": "dft", "energy_above_hull_meV_per_atom": 88, "magnetic_order": "ferromagnetic", "kind_of_order_is_decided_in_this_method": false}, "notes_on_the_results": {"notes": ["With 2% less and more volume (steps of 0.02 in ln V), and the shape and atoms relaxed, in the same magnetic order, the pressure changes by +2.48 and −2.10 GPa, which is a bulk modulus of 114 GPa. Each 1% of volume changes a by 0.36% and c by 0.29%.", "The integral of the spin density's size, which is 1.35 μB per atom, changes by −2.14% when squeezed and by +2.45% when stretched, so d ln m/d ln V is 1.15. The net moment changes by −0.223 and +0.291 μB per formula unit.", "Its elastic constants give a hydrostatic bulk modulus of 123 GPa instead, so the modulus and any slopes are rough.", "The remaining notes are on the crystal's structure and ground state.", "Another structure of this formula, one from Alexandria in space group Immm, lies 16 meV per atom below the crystal.", "The magnetic order is undecided, since the lowest states are too close to rank with confidence."]}, "run_times": {"this_property": ["r²SCAN relaxation in a fixed cell, 5 runs (13 atoms, 600 k-points, spin-polarised): from 23 s to 27 s (both of those: 2 steps) on 16 vCPUs (AMD EPYC), summing to 2.1 min."]}}